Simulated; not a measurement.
{"formula": "C13H9N4S3", "space_group": "P-1", "property": "band gap", "method": {"name": "HSE06, without phonons or spin–orbit coupling", "program": "dft", "known_error": ""}, "notes": ["Whether the gap is direct is judged in the zone of the magnetic cell, which is twice as large as the crystal's primitive cell and folds its bands.", "The remaining notes are on the crystal's structure and ground state.", "r²SCAN+rVV10 can choose the wrong magnetic order, or give one to a crystal that really has none."], "values": {"band_gap_eV": 1.06, "gap_type": "indirect", "least_direct_gap_eV": 1.1}, "structure": {"cell": {"a": 6.67, "b": 9.437, "c": 9.973, "alpha": 85.29, "beta": 88.13, "gamma": 78.8}, "sites": [["C", "2i", 0.1314, 0.434, 0.1574], ["C", "2i", 0.1331, 0.437, 0.2964], ["C", "2i", 0.17, 0.3027, 0.099], ["C", "2i", 0.1737, 0.3073, 0.377], ["C", "2i", 0.2136, 0.1003, 0.7056], ["C", "2i", 0.21, 0.1722, 0.179], ["C", "2i", 0.2115, 0.1757, 0.3193], ["C", "2i", 0.2497, 0.033, 0.115], ["C", "2i", 0.269, 0.9295, 0.9091], ["C", "2i", 0.2864, 0.8417, 0.6872], ["C", "2i", 0.3123, 0.7832, 0.9637], ["C", "2i", 0.3276, 0.6958, 0.745], ["C", "2i", 0.3394, 0.6674, 0.883], ["H", "2i", 0.081, 0.111, 0.6417], ["H", "2i", 0.099, 0.5347, 0.0944], ["H", "2i", 0.1029, 0.5399, 0.3416], ["H", "2i", 0.171, 0.2989, -0.0093], ["H", "2i", 0.1757, 0.3095, 0.4855], ["H", "2i", 0.1842, 0.1761, 0.7831], ["H", "2i", 0.242, 0.0751, 0.3825], ["H", "2i", 0.3461, 0.1178, 0.6439], ["H", "2i", 0.37, 0.5567, 0.9274], ["N", "2i", 0.2395, 0.0455, 0.9787], ["N", "2i", 0.2561, 0.9536, 0.7711], ["N", "2i", 0.2766, 0.8717, 0.5567], ["N", "2i", 0.2905, 0.9152, 0.1965], ["S", "2i", 0.3176, 0.7301, 0.4677], ["S", "2i", 0.3358, 0.753, 0.1375], ["S", "2i", 0.3605, 0.5668, 0.6286]], "relaxed_in": "r²SCAN+rVV10", "starting_structure": "a measured one from the Crystallography Open Database"}, "ground_state": {"method": "r²SCAN+rVV10", "program": "dft", "energy_above_hull_meV_per_atom": 262, "band_gap_eV": 0.51, "magnetic_order": "antiferromagnetic"}, "notes_on_the_results": {"notes": ["The remaining notes are on the crystal's structure and ground state.", "Its volume ends 6% smaller than in the measured structure from which it began. The calculation leaves out thermal and zero-point expansion.", "Each spin is spread over several atoms or lies between them. The spin density's absolute value adds up to 1.46 μB per formula unit, and the moments within atomic spheres, without their signs, to 0.54. The state that counts as parallel spins has a net moment of 1.00 μB per formula unit, though part of that state's own spin density is opposed, so that its absolute value adds up to 1.49."]}, "run_times": {"this_property": ["HSE06 single point with band energies (116 atoms, 4 k-points, bands at 7 k-points, spin-polarised): 6.8 min on 32 vCPUs (Intel Xeon)."]}}